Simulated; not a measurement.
{"title": "PH₃(g) + H* → PH₂* + H₂(g), at a surface Si atom on H-covered Si(111)", "sort": "exchange with a surface group", "process": "epitaxy on Si from the vapour, or its doping, pretreatment or contamination", "equation": "PH₃(g) + H* → PH₂* + H₂(g)", "surface": "H-covered Si(111): unreconstructed. Each dangling bond bears H. The site is a surface Si atom. In the equation, * marks a group on the surface.", "molecules": ["phosphine"], "series": [{"series": "exchange with a surface group, as the face changes (reaction: PH₃(g) + H* → PH₂* + H₂(g); crystal: Si; cover of the other sites: H)", "what_changes": "the face", "here": "(111), at a surface Si atom"}, {"series": "exchange with a surface group, as the reaction changes (crystal: Si; face: (111); cover of the other sites: H; at a surface Si atom)", "what_changes": "the reaction", "here": "PH₃(g) + H* → PH₂* + H₂(g)"}, {"series": "exchange with a surface group, as the crystal changes (reaction: PH₃(g) + H* → PH₂* + H₂(g); face: (111); cover of the other sites: H)", "what_changes": "the crystal", "here": "Si, at a surface Si atom"}], "method": {"slab": "The slab has 8 atomic layers, and was built at the bulk's r²SCAN+rVV10 lattice constants. Its lowest two layers are held, as is the underside's ending of H. The top's reconstruction and cover were chosen, and weren't tested against others. For this record DFT relaxed all but the 27 held atoms of the slab's 90 (Si₇₂H₁₈), in a periodic cell of 11.53 by 11.53 Å at 120° (1.15 nm²) that is 30 Å high.", "dft": "Plane-wave PAW DFT in our DFT code, with a cutoff of 510 eV (around which the plane waves fade out), a 2×2 mesh of k-points shifted from Γ by 0.5 and 0.5 of a step, Gaussian smearing of 0.02 eV and a dipole correction. Each gas is one molecule in a box, at the same cutoff. Structures were converged on r²SCAN+rVV10's own forces, to 0.03 eV/Å unless a doubt says otherwise, by our optimiser, in which a learned potential only chooses the next point. Each energy is then a single point with a search for lower electronic states, magnetic ones included. The values in HSE06-D3(BJ), rev-vdW-DF2, RPBE and ωB97M-V are such single points on r²SCAN+rVV10's structures, and not those methods' own minima or saddles. RPBE has no dispersion term, so can put a state that dispersion binds, as it does a large adsorbed molecule, far too high.", "search": "Paths were searched with the potential PET-MAD (PET-MAD-S 1.6, learned from r²SCAN without spin), with D3(BJ) added. From 1 choice of reacting atoms it relaxed 112 poses with the bonds half made, tried to climb from 20 of them to saddles, and drove the bonds from 10 other starts, and found 28 paths, repeats included. 2 of the lowest paths were then tried in DFT. The record gives one that runs downhill from the gas if there is one, and otherwise the lowest, preferring those without side reactions. Each saddle has a negative curvature in DFT, and was followed down on both sides. A lower path, or another reaction altogether, may exist. Any barrier between the gas and the path's start wasn't searched for in DFT.", "clusters": "A value “on a cluster” is the slab's in ωB97M-V, plus the named method's less ωB97M-V's on H13PSi4, which is cut from each structure around the reacting atoms, with H on its 9 cut bonds. A gas is its own cluster. Those runs are our DFT code's, all-electron and scalar-relativistic, with the functionals in x2c-TZVPPall with added diffuse functions, and with no counterpoise correction. CCSD(T) is on restricted Hartree–Fock orbitals, with a frozen core and frozen natural orbitals, in x2c-TZVPPall, and MP2 adds the step to x2c-QZVPPall with diffuse functions, without extrapolating. Whatever the cluster leaves out, such as most of a molecule's binding by dispersion, stays the hybrid's. As a test of the cut, the change from r²SCAN+rVV10 to ωB97M-V in the barrier differs by 0.01 eV between cluster and slab, or 1% of that value.", "zero_point_terms": "They are harmonic, from the vibrations of 9 atoms at and around the reacting bonds, with all the others held. Each is for r²SCAN+rVV10's own states, and needn't suit a method whose value is between others.", "warnings": "The optimiser's points go through the program's interface for dynamics, which can warn of a trajectory's energy whenever the search jumps to an unrelated structure. A real change of electronic state at a given structure shows against its single point, and is then listed as a doubt."}, "known_errors": ["This sort of step hasn't been checked against measurements. Where 17 of our saddles' energies from the gas were set against experiments, mostly for small molecules on silicon and metals, r²SCAN+rVV10 was off by 0.38 eV on average (70% of their mean size), and too low in 16. On the same structures the error was 0.30 eV (55%) in rev-vdW-DF2, 0.28 eV (51%) in RPBE.", "In 94 random steps of this kind, a second search with two to four times the tries found a path more than 0.1 eV lower, or one with no barrier, in 6, where barriers averaged 1.0 eV. Six slower ones hadn't ended, and neither search can find a mechanism that wasn't among its routes.", "On our structures, mostly of non-metals, VASP's single points repeated 133 of r²SCAN+rVV10's barriers to 0.008 eV on average (1% of their mean size), and 159 reaction energies to 0.012 eV (1%). A finer k-mesh moved such values by under 0.01 eV on average (under 1%), and by 0.17 eV at most.", "Energies are electronic ones, extrapolated to no smearing, with no zero-point, thermal or entropy terms and no spin–orbit coupling. They hold for this slab and coverage, and the slab's size wasn't varied for this case."], "reacting_bonds": {"site_and_mechanism": "the two bonds swap partners", "bonds_to_form": ["P91–Si5", "H92–H89"], "bonds_to_break": ["P91–H92", "Si5–H89"]}, "outcome": "One saddle was found on the path.", "values": [{"quantity": "barrier", "definition": "The energy of the saddle less that of the path's start.", "eV": {"r²SCAN+rVV10": 2.06, "CCSD(T) on a cluster": 2.46, "HSE06-D3(BJ)": 2.08, "rev-vdW-DF2": 1.98, "RPBE": 2.21, "ωB97M-V": 2.47}, "agreement": "The slab's 4 methods with dispersion span 0.49 eV, or 24% of r²SCAN+rVV10's value.", "zero_point_term_to_add_eV": {"r²SCAN+rVV10": -0.08}}, {"quantity": "saddle's energy from the gas", "definition": "The energy of the saddle less that of the reactants apart. It's negative where the saddle lies below the gas's level.", "eV": {"r²SCAN+rVV10": 1.95, "CCSD(T) on a cluster": 2.3, "HSE06-D3(BJ)": 1.89, "rev-vdW-DF2": 1.85, "RPBE": 2.32, "ωB97M-V": 2.31}, "agreement": "The slab's 4 methods with dispersion agree on the sign, and span 0.46 eV, or 24% of r²SCAN+rVV10's value. RPBE, without dispersion, has the same sign as r²SCAN+rVV10.", "zero_point_term_to_add_eV": {"r²SCAN+rVV10": -0.05}}, {"quantity": "reverse barrier", "definition": "The energy of the saddle less that of the path's end.", "eV": {"r²SCAN+rVV10": 2.28, "CCSD(T) on a cluster": 2.63, "HSE06-D3(BJ)": 2.33, "rev-vdW-DF2": 2.23, "RPBE": 2.35, "ωB97M-V": 2.61}, "agreement": "The slab's 4 methods with dispersion span 0.38 eV, or 17% of r²SCAN+rVV10's value.", "zero_point_term_to_add_eV": {"r²SCAN+rVV10": 0.02}}, {"quantity": "largest rise", "definition": "Each method's own largest rise from one state to a later one, between the reactants and the products, among the states that it calculated. In r²SCAN+rVV10 it's from the path's start to the saddle.", "eV": {"r²SCAN+rVV10": 2.06, "CCSD(T) on a cluster": 2.46, "HSE06-D3(BJ)": 2.08, "rev-vdW-DF2": 1.98, "RPBE": 2.32, "ωB97M-V": 2.47}, "agreement": "The slab's 4 methods with dispersion span 0.49 eV, or 24% of r²SCAN+rVV10's value.", "zero_point_term_to_add_eV": {"r²SCAN+rVV10": -0.08}}, {"quantity": "adsorption energy", "definition": "The energy of the path's start less that of the reactants apart. It's negative where the gas binds, before it reacts. Only places near the reacting sites were searched.", "eV": {"r²SCAN+rVV10": -0.11, "CCSD(T) on a cluster": -0.16, "HSE06-D3(BJ)": -0.2, "rev-vdW-DF2": -0.13, "RPBE": 0.11, "ωB97M-V": -0.16}, "agreement": "The slab's 4 methods with dispersion agree on the sign, and span 0.09 eV, or 82% of r²SCAN+rVV10's value. RPBE, without dispersion, has the opposite sign to r²SCAN+rVV10.", "zero_point_term_to_add_eV": {"r²SCAN+rVV10": 0.03}}, {"quantity": "reaction energy", "definition": "The energy of the products apart less that of the reactants apart. It's negative where the step releases energy. The surface after was relaxed from this path's end, and may not be in its lowest form.", "eV": {"r²SCAN+rVV10": -0.3, "CCSD(T) on a cluster": -0.28, "HSE06-D3(BJ)": -0.39, "rev-vdW-DF2": -0.34, "RPBE": -0.04, "ωB97M-V": -0.25}, "agreement": "The slab's 4 methods with dispersion agree on the sign, and span 0.14 eV, or 47% of r²SCAN+rVV10's value. RPBE, without dispersion, has the same sign as r²SCAN+rVV10.", "zero_point_term_to_add_eV": {"r²SCAN+rVV10": -0.1}}, {"quantity": "reaction energy before anything leaves", "definition": "The energy of the path's end less that of the reactants apart.", "eV": {"r²SCAN+rVV10": -0.33, "CCSD(T) on a cluster": -0.33, "HSE06-D3(BJ)": -0.44, "rev-vdW-DF2": -0.38, "RPBE": -0.03, "ωB97M-V": -0.3}, "agreement": "The slab's 4 methods with dispersion agree on the sign, and span 0.14 eV, or 42% of r²SCAN+rVV10's value.", "zero_point_term_to_add_eV": {"r²SCAN+rVV10": -0.07}}, {"quantity": "desorption energy of what leaves", "definition": "The energy of the products apart less that of the path's end. It includes the surface's relaxation afterwards, and no barrier to it was searched for.", "eV": {"r²SCAN+rVV10": 0.02, "CCSD(T) on a cluster": 0.05, "HSE06-D3(BJ)": 0.06, "rev-vdW-DF2": 0.04, "RPBE": -0.01, "ωB97M-V": 0.05}, "agreement": "The slab's 4 methods with dispersion agree on the sign, and span 0.04 eV.", "zero_point_term_to_add_eV": {"r²SCAN+rVV10": -0.04}}], "rate_constants": {"about": "log₁₀ of rates in s⁻¹ over one saddle at one site, by harmonic transition-state theory. Each takes its method's energies, and r²SCAN+rVV10's quantum vibrations of the atoms that the zero-point terms cover, with those under 50 cm⁻¹ raised to that. The spread is that of the methods with dispersion. It isn't the whole error, since tunnelling, other paths, anharmonic motion and the other atoms' entropy are left out. None is given where a barrier is too low for the theory, or from a molecule that the method binds by under 3kT. They haven't been checked against measurements, and aren't rates of growth or etching.", "tables": [{"of": "From the gas over the saddle. It's for a free site and an ideal gas at 1 Torr, and holds while adsorbed molecules mostly desorb again. None is given where they would mostly fill the site.", "rates": [{"celsius": 400, "log10_per_second": {"r²SCAN+rVV10": -11.5, "CCSD(T) on a cluster": -14.2, "HSE06-D3(BJ)": -11.1, "rev-vdW-DF2": -10.8, "RPBE": -14.3, "ωB97M-V": -14.3}, "spread_in_decades": 3.5}, {"celsius": 600, "log10_per_second": {"r²SCAN+rVV10": -8.1, "CCSD(T) on a cluster": -10.2, "HSE06-D3(BJ)": -7.8, "rev-vdW-DF2": -7.6, "RPBE": -10.3, "ωB97M-V": -10.2}, "spread_in_decades": 2.6}, {"celsius": 800, "log10_per_second": {"r²SCAN+rVV10": -5.9, "CCSD(T) on a cluster": -7.6, "HSE06-D3(BJ)": -5.6, "rev-vdW-DF2": -5.5, "RPBE": -7.7, "ωB97M-V": -7.6}, "spread_in_decades": 2.1}, {"celsius": 1000, "log10_per_second": {"r²SCAN+rVV10": -4.4, "CCSD(T) on a cluster": -5.8, "HSE06-D3(BJ)": -4.1, "rev-vdW-DF2": -4.0, "RPBE": -5.9, "ωB97M-V": -5.8}, "spread_in_decades": 1.8}]}]}, "states": {"about": "All of these are r²SCAN+rVV10's, unless a key names another method. An atom's number is its place in the cell, and a bonded neighbour is any atom within about 1.3 times the sum of the covalent radii, which at a saddle can be a mere contact. Energies count from the surface before the step, with any arriving gas far away. An imaginary wavenumber is from DFT's curvature along a direction that the optimiser's model gave, so its size is a lower limit. Stiff vibrations are the harmonic ones above 1300 cm⁻¹, of the atoms around the reacting bonds alone. Bader's charges are left out where their basins were doubtful, and on a slab with covalent bonds between like atoms, where their signs can mislead. Löwdin's are on another scale, and are too positive by the electrons that their orbitals miss, as their mean shows. A slab's gap and edges are those of the whole thin slab at its k-points, surface states and underside included, so they aren't the material's own. Those points omit Γ, so they can overstate even the slab's gap, and serve only to compare states. Where a molecule has no bound empty level, its LUMO is a state of its box. The dipole is the whole cell's, and is positive where its positive end is on top.", "in_order": [{"state": "the surface before the step", "is": "a minimum", "lengths_Å": {"Si5–H89": 1.5}, "stiff_vibrations_per_cm": [2144], "bonded_neighbours_Å": {"Si5": "H89 1.50, Si14 2.35, Si18 2.35, Si17 2.35", "H89": "Si5 1.50"}, "loewdin_charges_e": {"Si5": 0.15, "H89": -0.05, "mean of all atoms": 0.04}, "gap_eV": {"r²SCAN+rVV10": 1.26, "HSE06-D3(BJ)": 1.67}, "band_edges_from_the_vacuum_eV": {"r²SCAN+rVV10": {"highest_filled": -4.99, "lowest_empty": -3.74}, "HSE06-D3(BJ)": {"highest_filled": -5.22, "lowest_empty": -3.54}}, "dipole_e_Å": 0.0}, {"state": "the arriving gas", "is": "a molecule of PH₃", "lengths_Å": {"P91–H92": 1.42}, "stiff_vibrations_per_cm": [2395, 2403, 2405], "bonded_neighbours_Å": {"P91": "H92 1.42, H93 1.42, H94 1.42", "H92": "P91 1.42"}, "loewdin_charges_e": {"P91": 0.06, "H92": 0.04, "mean of all atoms": 0.05}, "homo_lumo_gap_eV": {"r²SCAN+rVV10": 6.77, "HSE06-D3(BJ)": 6.92}}, {"state": "the path's start", "is": "a minimum", "energy_eV": -0.11, "lengths_Å": {"P91–Si5": 4.05, "H92–H89": 2.74, "P91–H92": 1.42, "Si5–H89": 1.49}, "stiff_vibrations_per_cm": [2155, 2383, 2396, 2401], "bonded_neighbours_Å": {"Si5": "H89 1.49, Si17 2.34, Si14 2.35, Si18 2.35", "H89": "Si5 1.49", "P91": "H92 1.42, H94 1.42, H93 1.42", "H92": "P91 1.42"}, "loewdin_charges_e": {"Si5": 0.16, "H89": -0.07, "P91": 0.05, "H92": 0.04, "mean of all atoms": 0.04}, "gap_eV": {"r²SCAN+rVV10": 1.26, "HSE06-D3(BJ)": 1.67}, "dipole_e_Å": 0.1}, {"state": "the saddle", "is": "a saddle", "energy_eV": 1.95, "lengths_Å": {"P91–Si5": 2.47, "H92–H89": 1.14, "P91–H92": 1.57, "Si5–H89": 1.79}, "angles_deg": {"H92–P91–Si5": 74, "H89–Si5–P91": 59, "P91–H92–H89": 105, "Si5–H89–H92": 118}, "imaginary_wavenumber_per_cm": 1383, "stiff_vibrations_per_cm": [1739, 2147, 2425], "bonded_neighbours_Å": {"Si5": "H89 1.79, Si18 2.35, Si17 2.37, Si14 2.38, P91 2.47", "H89": "Si5 1.79", "P91": "H94 1.41, H93 1.45, H92 1.57, Si5 2.47", "H92": "P91 1.57"}, "loewdin_charges_e": {"Si5": 0.18, "H89": -0.1, "P91": 0.14, "H92": 0.1, "mean of all atoms": 0.04}, "gap_eV": {"r²SCAN+rVV10": 1.26, "HSE06-D3(BJ)": 1.67}, "dipole_e_Å": 0.17}, {"state": "the path's end", "is": "a minimum", "energy_eV": -0.33, "lengths_Å": {"P91–Si5": 2.27, "H92–H89": 0.74, "P91–H92": 4.43, "Si5–H89": 5.37}, "stiff_vibrations_per_cm": [2364, 2374, 4408], "bonded_neighbours_Å": {"Si5": "P91 2.27, Si18 2.35, Si14 2.35, Si17 2.35", "H89": "H92 0.74", "P91": "H93 1.42, H94 1.42, Si5 2.27", "H92": "H89 0.74"}, "loewdin_charges_e": {"Si5": 0.15, "H89": 0.03, "P91": -0.01, "H92": 0.04, "mean of all atoms": 0.04}, "gap_eV": {"r²SCAN+rVV10": 1.26, "HSE06-D3(BJ)": 1.68}, "dipole_e_Å": -0.02}, {"state": "the surface after the step", "is": "a minimum", "lengths_Å": {"P91–Si5": 2.27}, "stiff_vibrations_per_cm": [2365, 2375], "bonded_neighbours_Å": {"Si5": "P91 2.27, Si17 2.35, Si18 2.35, Si14 2.35", "P91": "H94 1.42, H93 1.42, Si5 2.27"}, "loewdin_charges_e": {"Si5": 0.15, "P91": -0.01, "mean of all atoms": 0.04}, "gap_eV": {"r²SCAN+rVV10": 1.26, "HSE06-D3(BJ)": 1.68}, "band_edges_from_the_vacuum_eV": {"r²SCAN+rVV10": {"highest_filled": -5.03, "lowest_empty": -3.77}, "HSE06-D3(BJ)": {"highest_filled": -5.26, "lowest_empty": -3.59}}, "dipole_e_Å": -0.03}, {"state": "the leaving gas", "is": "a molecule of H₂", "lengths_Å": {"H92–H89": 0.74}, "stiff_vibrations_per_cm": [4428], "bonded_neighbours_Å": {"H89": "H92 0.74", "H92": "H89 0.74"}, "loewdin_charges_e": {"H89": 0.04, "H92": 0.04, "mean of all atoms": 0.04}, "homo_lumo_gap_eV": {"r²SCAN+rVV10": 10.91, "HSE06-D3(BJ)": 11.49}}]}, "structures": {"about": "Positions in Å of the reacting groups and the atoms that hold them, with the vacuum along +z. The slab is periodic in its plane, so two bonded atoms may be printed a cell apart. The minima and saddles are r²SCAN+rVV10's.", "the path's start": "Si5 1.91 5.55 17.65; Si14 1.93 3.33 16.91; Si17 0.00 6.66 16.88; Si18 3.85 6.66 16.91; H89 1.85 5.58 19.14; P91 3.55 4.60 21.24; H92 3.26 5.97 21.46; H93 3.94 4.37 22.58; H94 2.21 4.20 21.47", "the saddle": "Si5 1.95 5.60 17.75; Si14 1.93 3.38 16.90; Si17 0.01 6.65 16.89; Si18 3.87 6.66 16.91; H89 1.82 6.79 19.08; P91 2.47 4.97 20.08; H92 2.34 6.54 20.07; H93 2.79 3.83 20.93; H94 1.09 4.95 20.38", "the path's end": "Si5 1.93 5.55 17.67; Si14 1.93 3.33 16.90; Si17 0.01 6.65 16.89; Si18 3.85 6.65 16.90; H89 1.63 9.67 21.09; P91 2.07 5.49 19.94; H92 2.26 9.64 21.49; H93 0.74 5.02 20.12; H94 1.70 6.86 20.10"}, "run_times": ["relaxations with the learned potential PET-MAD and D3(BJ) (90 atoms): 19 s on 8 vCPUs (AMD EPYC).", "search for the step's paths with the learned potential PET-MAD and D3(BJ) (94 atoms): 1,657 s on 16 vCPUs (AMD EPYC).", "r²SCAN+rVV10 relaxation in our DFT code, with the learned potential PET-MAD choosing the steps, 3 runs (90 to 94 atoms): 34 to 109 s each on 16 vCPUs (AMD EPYC).", "r²SCAN+rVV10 single point in our DFT code, with a search for lower electronic states, 6 runs (90 to 94 atoms): 56 to 120 s each on 16 vCPUs (AMD EPYC).", "r²SCAN+rVV10 relaxation of a molecule in our DFT code, with the learned potential PET-MAD choosing the steps, 3 runs (2 to 4 atoms): 12 to 22 s each on 8 vCPUs (AMD EPYC).", "r²SCAN+rVV10 single point of a molecule in our DFT code, with a search for lower electronic states, 2 runs (2 to 4 atoms): 16 to 35 s each on 8 vCPUs (AMD EPYC).", "r²SCAN+rVV10 search for saddles and their ends in our DFT code, with the learned potential PET-MAD choosing the steps (94 atoms): 810 s on 16 vCPUs (AMD EPYC).", "rev-vdW-DF2 single point of a molecule in our DFT code, with a search for lower electronic states, 2 runs (2 to 4 atoms): 9 to 16 s each on 8 vCPUs (AMD EPYC).", "RPBE single point of a molecule in our DFT code, with a search for lower electronic states, 2 runs (2 to 4 atoms): 6 to 9 s each on 8 vCPUs (AMD EPYC).", "HSE06-D3(BJ) single point of a molecule in our DFT code, with a search for lower electronic states, 2 runs (2 to 4 atoms): 10 to 18 s each on 8 vCPUs (AMD EPYC).", "ωB97M-V single point of a molecule in our DFT code, with a search for lower electronic states, 2 runs (2 to 4 atoms): 29 to 47 s each on 8 vCPUs (AMD EPYC).", "rev-vdW-DF2 single point in our DFT code, with a search for lower electronic states (90 atoms): 37 s on 16 vCPUs (AMD EPYC).", "RPBE single point in our DFT code, with a search for lower electronic states (90 atoms): 28 s on 16 vCPUs (AMD EPYC).", "HSE06-D3(BJ) single point in our DFT code, with a search for lower electronic states (90 atoms): 21 s on one H200.", "ωB97M-V single point in our DFT code, with a search for lower electronic states (90 atoms): 44 s on one H200.", "rev-vdW-DF2 single points on 4 structures in our DFT code, with a search for lower electronic states (94 atoms): 317 s on 16 vCPUs (Intel Xeon).", "RPBE single points on 4 structures in our DFT code, with a search for lower electronic states (94 atoms): 165 s on 16 vCPUs (AMD EPYC).", "HSE06-D3(BJ) single points on 4 structures in our DFT code, with a search for lower electronic states (94 atoms): 82 s on one H200.", "ωB97M-V single points on 4 structures in our DFT code, with a search for lower electronic states (94 atoms): 211 s on one H200.", "r²SCAN+rVV10 force constants by finite differences in our DFT code, 5 runs (90 to 94 atoms): 163 to 586 s each on 16 vCPUs (AMD EPYC).", "r²SCAN+rVV10 force constants by finite differences in our DFT code, 2 runs (2 to 4 atoms): 36 to 44 s each on 8 vCPUs (AMD EPYC).", "single points of a molecule or a capped cluster in HSE06-D3(BJ), ωB97M-V, r²SCAN+rVV10, in a triple-zeta basis, in our DFT code, 7 runs (2 to 18 atoms): 3 to 28 s each on 8 vCPUs (AMD EPYC, Intel Xeon).", "CCSD(T) of a molecule or a capped cluster in a triple-zeta basis, with MP2 in a quadruple-zeta one, in our DFT code, 7 runs (2 to 18 atoms): 3 to 250 s each on 8 vCPUs (AMD EPYC, Intel Xeon)."]}